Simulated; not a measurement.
{"formula": "SbAsSe3", "space_group": "Pnma", "property": "orbital make-up of the electronic states", "method": {"name": "r²SCAN+rVV10, with Löwdin's projections of the states", "program": "our DFT code", "known_error": "In our tests on 61 crystals, our DFT code and VASP agreed within 0.05 eV on a centre and 1 point on a share nine times in ten, but another choice of orbitals often changes a share by 10 to 60% of itself, and typically moves a centre by 0.1 eV, or by 0.3 for an early metal's d and 0.7 for a metal's p."}, "notes": ["Our DFT code projects the states on free atoms' orbitals, made orthogonal by Löwdin's method, and our own script averages over energy, so counts and shares are approximate.", "A shell's centre is the mean energy of the middle 80% of its filled states, over all its element's atoms, and its marks are the means around their 10% and 90% points. Its count includes its share of the bonds, so a formally empty shell has one too.", "Energies are from the valence-band top, and states are counted down to −17 eV. A shell may have gaps between its marks, so its centre is a mean and needn't be a level. Weight in a distant band can pull a mark far out, and the centre too.", "The shares of the highest filled and the lowest empty state are means over any states that are degenerate with them. Those within 0.3 eV can differ, since a flatter band nearby can outweigh that state.", "The rest of the states lies in shells that aren't named, such as most elements' outer s, or in no orbital, as between the atoms.", "These states are calculated without spin–orbit coupling, which would split Sb 5p and Se 4p.", "The remaining notes are on the crystal's structure and ground state.", "Without spin–orbit coupling, a narrow gap in r²SCAN+rVV10 of a compound of Sb, Te, Hg or Tl can be too wide as well as too narrow."], "structure": {"cell": {"a": 9.62, "b": 3.872, "c": 13.866}, "sites": [["Sb", "4c", 0.0293, 0.25, 0.1361], ["As", "4c", 0.1468, 0.25, 0.555], ["Se", "4c", 0.1656, 0.25, 0.9725], ["Se", "4c", 0.2991, 0.25, 0.7099], ["Se", "4c", 0.5023, 0.25, 0.1199]], "relaxed_in": "r²SCAN+rVV10", "starting_structure": "a calculated one from the Alexandria database"}, "values": {"filled_shells": {"Sb 5s": {"electrons_per_atom": 1.9, "centre_eV": -8.56, "lower_mark_eV": -12.9, "upper_mark_eV": -1.8}, "Sb 5p": {"electrons_per_atom": 2.5, "centre_eV": null, "lower_mark_eV": null, "upper_mark_eV": -1.8}, "As 4s": {"electrons_per_atom": 1.9, "centre_eV": -10.12, "lower_mark_eV": -14.6, "upper_mark_eV": -1.4}, "As 4p": {"electrons_per_atom": 2.7, "centre_eV": null, "lower_mark_eV": null, "upper_mark_eV": -2.1}, "Se 4p": {"electrons_per_atom": 4.4, "centre_eV": -2.77, "lower_mark_eV": -6.4, "upper_mark_eV": -0.7}}, "shares_within_0.3_eV_of_the_valence_band_top_percent": {"Se 4p": 77, "As 4s": 12, "As 4p": 3, "Sb 5s": 3, "Sb 5p": 2, "the rest": 3}, "shares_within_0.3_eV_of_the_conduction_band_bottom_percent": {"As 4p": 46, "Se 4p": 19, "Sb 5p": 16, "Sb 5s": 1, "As 4s": 1, "the rest": 17}, "shares_of_the_highest_filled_state_percent": {"Se 4p": 78, "As 4s": 13, "Sb 5p": 2, "As 4p": 2, "Sb 5s": 1, "the rest": 3}, "shares_of_the_lowest_empty_state_percent": {"As 4p": 49, "Sb 5p": 19, "Se 4p": 10, "As 4s": 1, "the rest": 21}}, "ground_state": {"method": "r²SCAN+rVV10", "program": "our DFT code", "energy_above_hull_meV_per_atom": 14, "magnetic_order": "none"}, "notes_on_the_results": {"notes": ["Part of Sb 5p lies far down, among the s bands, which pull its lower mark down to −11.0 eV, and can pull its centre too, which comes out at −4.06 eV, so neither is given as a value.", "Part of As 4p lies far down, among the s bands, which pull its lower mark down to −11.2 eV, and can pull its centre too, which comes out at −4.50 eV, so neither is given as a value."]}, "run_times": {"this_property": ["Our DFT code, r²SCAN+rVV10 single point with density of states (20 atoms, 72 k-points, 336-point k-mesh for the density of states): 74 s on 16 vCPUs (AMD EPYC)."]}}